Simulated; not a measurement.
{"formula": "TiPdAuAl", "space_group": "F-43m", "property": "Bader charges", "method": {"name": "r²SCAN, with Bader's analysis of the density", "program": "our DFT code", "known_error": "In our tests on over 100 crystals, our DFT code's and VASP's mean charges of an element differed by 0.01 e in the median, and by about 0.3 e at most, in perchlorates, where our DFT code's match a calculation with all the electrons."}, "notes": ["A Bader charge is not an oxidation state: in a salt it's usually smaller, and in an alloy it also counts how the atoms share the space.", "Our own script averages the atoms' charges, and gives any maximum of the density on a bond between two like atoms of a non-metal or metalloid to those atoms.", "Electrons between the atoms, as in an electride, count as an atom's unless the density has a maximum there.", "The values leave out spin–orbit coupling."], "structure": {"cell": {"a": 6.31}, "sites": [["Ti", "4a", 0, 0, 0], ["Pd", "4c", 0.25, 0.25, 0.25], ["Au", "4d", 0.75, 0.75, 0.75], ["Al", "4b", 0.5, 0.5, 0.5]], "relaxed_in": "r²SCAN", "starting_structure": "a calculated one from the Alexandria database"}, "values": {"mean_charges_e": {"Ti": 1.53, "Pd": -1.3, "Au": -1.8, "Al": 1.57}, "mean_basin_volumes_Å3": {"Ti": 9.8, "Pd": 20.7, "Au": 24.1, "Al": 8.2}}, "ground_state": {"method": "r²SCAN", "program": "our DFT code", "energy_above_hull_meV_per_atom": 78, "magnetic_order": "none"}, "run_times": {"this_property": ["Our DFT code, r²SCAN single point with Bader charges (4 atoms, 15×15×15 k-mesh): 19 s on 4 vCPUs (Intel Xeon)."]}}